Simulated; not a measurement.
{"material": "amorphous Fe₅₇B₂₀Hf₁₃Zr₁₀", "nominal_atomic_percent": {"B": 20.0, "Fe": 57.0, "Hf": 13.0, "Zr": 10.0}, "how_its_cells_were_made": "The learned potential PET-OMat-S 1.0 cooled 4 melts of about 100 atoms (starting temperature 3600 to 4400 K) at 98 to 120 K/ps, with its pressure corrected to DFT's, to 45% of their starting temperature, and then to 300 K in a few ps. VASP, in r²SCAN at one k-point, with collinear spin from a ferromagnetic start, then relaxed each glass's atoms and volume at 0 K. So fast a quench leaves more disorder than a real glass has, and the composition may really crystallise or unmix.", "cell": "Number 2 of 4. One cell's values scatter about the glass's.", "atoms_in_the_cell": {"B": 20, "Fe": 57, "Hf": 13, "Zr": 10}, "structure": {"method": "A learned potential's quench, relaxed in r²SCAN by VASP.", "cubic_cell_side_angstrom": 10.851, "positions_angstrom": {"B": [[4.01, 7.54, 8.2], [5.02, 6.66, 4.82], [4.61, 5.89, 8.02], [8.76, 1.96, 9.7], [3.21, 6.04, 2.25], [3.88, 2.6, 10.27], [10.48, 5.5, 1.99], [2.56, 5.11, 5.3], [5.1, 8.03, 0.32], [2.21, 9.11, 3.3], [9.44, 2.57, 8.23], [7.05, 10.22, 1.43], [5.79, 5.54, 9.41], [2.67, 3.55, 4.45], [1.4, 5.85, 9.6], [0.17, 8.55, 6.88], [6.04, 6.43, 0.04], [1.07, 0.36, 10.09], [3.62, 8.61, 6.92], [10.75, 2.33, 7.11]], "Fe": [[2.52, 1.93, 5.74], [0.01, 2.67, 10.05], [0.98, 9.77, 8.41], [8.93, 1.37, 6.35], [6.62, 5.33, 7.56], [2.91, 10.49, 7.06], [10.58, 5.02, 10.7], [1.96, 7.65, 8.08], [6.78, 7.74, 4.75], [5.79, 7.71, 9.21], [2.49, 5.21, 7.81], [3.15, 8.12, 1.66], [4.45, 3.98, 8.98], [4.71, 0.92, 6.25], [1.24, 7.82, 10.58], [4.83, 1.0, 8.98], [0.62, 7.63, 2.73], [5.24, 9.72, 7.83], [10.55, 9.63, 10.34], [8.16, 0.34, 0.01], [9.49, 9.86, 7.4], [5.79, 4.1, 0.12], [1.58, 4.93, 3.37], [1.19, 3.8, 6.08], [7.21, 8.07, 0.78], [10.17, 0.71, 8.8], [6.61, 5.29, 5.13], [8.28, 3.48, 4.47], [3.41, 10.83, 2.33], [2.41, 0.05, 4.54], [6.6, 2.1, 5.31], [7.45, 0.39, 8.55], [1.49, 9.94, 1.16], [7.87, 2.7, 0.55], [2.05, 1.91, 2.84], [5.61, 0.43, 3.59], [2.35, 1.57, 0.37], [6.01, 9.99, 10.36], [3.48, 6.7, 6.18], [1.84, 8.83, 5.58], [0.57, 0.36, 6.44], [2.74, 7.09, 3.94], [0.55, 10.45, 3.24], [4.14, 5.04, 3.97], [5.62, 7.46, 6.75], [0.36, 4.24, 8.34], [5.2, 9.46, 1.78], [1.55, 5.91, 1.11], [2.11, 3.99, 10.18], [8.72, 4.12, 9.47], [10.24, 4.74, 3.99], [7.78, 6.3, 9.43], [7.1, 9.28, 3.25], [9.35, 3.45, 2.27], [9.93, 7.17, 0.62], [4.21, 2.22, 3.96], [0.77, 3.57, 1.53]], "Hf": [[9.2, 4.32, 6.59], [3.53, 3.78, 1.61], [4.42, 9.05, 4.58], [8.19, 8.93, 9.37], [4.43, 3.85, 6.29], [8.7, 6.69, 3.52], [3.67, 6.32, 10.35], [5.53, 6.71, 2.43], [8.11, 1.01, 3.19], [8.36, 7.31, 6.62], [8.06, 5.36, 0.98], [10.77, 2.15, 4.44], [6.32, 3.63, 2.95]], "Zr": [[2.23, 1.9, 8.41], [10.31, 6.91, 8.66], [7.06, 10.22, 6.0], [5.44, 1.34, 0.9], [9.82, 9.41, 4.85], [9.38, 9.33, 1.79], [10.52, 1.19, 1.17], [3.36, 9.63, 9.96], [6.83, 2.78, 8.14], [0.54, 6.45, 5.7]]}}, "density": {"method": "The volume that VASP's r²SCAN gave after the learned potential's quench.", "known_error": "Against 31 measured amorphous metals it was 3% high on average, and its root-mean-square error in a change was 9%.", "g_per_cm3": 8.62}}